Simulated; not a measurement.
{"formula": "FeClF6", "space_group": "P2_1", "property": "orbital make-up of the electronic states", "method": {"name": "r²SCAN+U+rVV10 (U = 2.5 eV on Fe), with Löwdin's projections of the states", "program": "our DFT code", "known_error": "In our tests on eleven compounds of Cr to Ni, VASP's U, which acts on other orbitals than our DFT code's, gave the d states 1 to 9 points more of the valence edge, in one made the lowest empty state another band's, and moved the d states' centre up by up to 0.4 eV and the anion's p down by up to 0.6 in the five where those were compared, while another choice of orbitals often changes a share by 10 to 60% of itself."}, "notes": ["Our DFT code projects the states on free atoms' orbitals, made orthogonal by Löwdin's method, and our own script averages over energy, so counts and shares are approximate.", "A shell's centre is the mean energy of the middle 80% of its filled states, over all its element's atoms, and its marks are the means around their 10% and 90% points. Its count includes its share of the bonds, so a formally empty shell has one too.", "What a shell has below the lowest energy that is counted, as in the 2s bands of N, O and F, is left out, so its count can be short.", "Energies are from the valence-band top, and states are counted down to −12 eV. A shell may have gaps between its marks, so its centre is a mean and needn't be a level. Weight in a distant band can pull a mark far out, and the centre too.", "The U lowers the filled states of the shell that it acts on and raises the empty ones, so these figures depend on its size.", "The shares of the highest filled and the lowest empty state are means over any states that are degenerate with them. Those within 0.3 eV can differ, since a flatter band nearby can outweigh that state.", "The rest of the states lies in shells that aren't named, such as most elements' outer s, or in no orbital, as between the atoms. Most metals' empty p shells aren't projected on, so their neighbours' counts and shares take in part of that weight.", "The remaining notes are on the crystal's structure and ground state.", "In our tests on five chlorides and bromides, the gap in r²SCAN with a U was up to 1.5 eV too narrow. We have tested no fluoride, whose gap may be several eV too narrow.", "r²SCAN+U+rVV10 can choose the wrong magnetic order, or give one to a crystal that really has none."], "caution": "The crystal's structure or ground state is in some doubt; see the notes after the results.", "structure": {"cell": {"a": 4.764, "b": 4.624, "c": 10.783, "beta": 106.25}, "sites": [["Fe", "2a", 0.208, 0, 0.4314], ["Cl", "2a", -0.0628, 0.4432, 0.1747], ["F", "2a", -0.0601, 0.7844, 0.2964], ["F", "2a", -0.0745, 0.1753, 0.0727], ["F", "2a", 0.1022, 0.7638, 0.56], ["F", "2a", 0.3466, 0.101, 0.9251], ["F", "2a", 0.2861, 0.2368, 0.2961], ["F", "2a", 0.475, 0.2375, 0.5607]], "relaxed_in": "r²SCAN+U+rVV10 (U = 2.5 eV on Fe)", "starting_structure": "a guess, made by putting other elements into another crystal's structure, and relaxing or resizing it with learned potentials"}, "values": {"filled_shells": {"Fe 3d": {"electrons_per_atom": 5.5, "centre_eV": -5.2, "lower_mark_eV": -6.5, "upper_mark_eV": -1.4}, "Cl 3p": {"electrons_per_atom": 3.4, "centre_eV": -4.54, "lower_mark_eV": -7.6, "upper_mark_eV": -0.1}, "F 2p": {"electrons_per_atom": 5.5, "centre_eV": -2.76, "lower_mark_eV": -6.0, "upper_mark_eV": -1.0}}, "shares_within_0.3_eV_of_the_valence_band_top_percent": {"F 2p": 52, "Cl 3p": 43, "Fe 3d": 3, "the rest": 1}, "shares_within_0.3_eV_of_the_conduction_band_bottom_percent": {"Fe 3d": 85, "F 2p": 9, "Cl 3p": 4, "the rest": 1}, "shares_of_the_highest_filled_state_percent": {"F 2p": 54, "Cl 3p": 41, "Fe 3d": 4, "the rest": 1}, "shares_of_the_lowest_empty_state_percent": {"Fe 3d": 77, "F 2p": 10, "Cl 3p": 10, "the rest": 2}}, "ground_state": {"method": "r²SCAN+U+rVV10", "program": "our DFT code", "energy_above_hull_meV_per_atom": 30, "magnetic_order": "antiferromagnetic"}, "notes_on_the_results": {"notes": ["The remaining notes are on the crystal's structure and ground state.", "The crystal's relaxation moved far from the starting structure."]}, "run_times": {"this_property": ["Our DFT code, r²SCAN+U+rVV10 single point with density of states (16 atoms, 108 k-points, 864-point k-mesh for the density of states, spin-polarised): 5.1 min on 16 vCPUs (Intel Xeon)."]}}